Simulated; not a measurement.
{"formula": "Ca2Ga2GeO7", "space_group": "P2_1", "property": "band gap under pressure", "method": {"name": "r²SCAN, from cells of slightly less and more volume with the shape and atoms relaxed, at 0 K", "program": "dft", "known_error": "In our tests of r²SCAN on nine mostly stiff crystals without moments, the gap's dE/d ln V was on average 1.0 eV from the measured one and its dE/dP 7 meV per GPa, though a soft crystal's error per GPa can be many times that."}, "notes": ["The remaining notes are on the crystal's structure and ground state.", "The gap in r²SCAN is typically 20 to 30% too narrow, by our tests."], "structure": {"cell": {"a": 5.183, "b": 7.878, "c": 7.905, "beta": 91.38}, "sites": [["Ca", "2a", 0.004, 0, 0.3942], ["Ca", "2a", 0.0259, 0.317, 0.0704], ["Ga", "2a", 0.4695, 0.5233, 0.8966], ["Ga", "2a", 0.497, 0.6673, 0.2558], ["Ge", "2a", 0.4519, 0.812, 0.6072], ["O", "2a", 0.1869, 0.024, 0.1109], ["O", "2a", 0.2168, 0.3074, 0.3912], ["O", "2a", 0.2901, 0.3332, 0.8206], ["O", "2a", 0.2979, 0.5661, 0.0931], ["O", "2a", 0.2815, 0.7479, 0.4204], ["O", "2a", 0.2994, 0.0097, 0.6331], ["O", "2a", 0.3025, 0.6859, 0.7609]], "relaxed_in": "r²SCAN", "starting_structure": "a calculated one from the Materials Project"}, "values": {"gap_slope_with_pressure_meV_per_GPa": 32.8, "gap_slope_with_log_volume_eV": -3.08, "least_direct_gap_slope_with_log_volume_eV": -2.4, "hydrostatic_bulk_modulus_GPa": 93.9}, "ground_state": {"method": "r²SCAN", "program": "dft", "energy_above_hull_meV_per_atom": 23, "band_gap_eV": 3.9, "magnetic_order": "none"}, "notes_on_the_results": {"notes": ["With 2% less and more volume (steps of 0.02 in ln V), and the shape and atoms relaxed, the pressure changes by +1.97 and −1.78 GPa, which is a bulk modulus of 93.9 GPa. Each 1% of volume changes a by 0.40%, b by 0.31% and c by 0.29%, and the angles too.", "The r²SCAN gap changes by +62 meV when squeezed and by −61 meV when stretched, so dE/d ln V is −3.08 eV and dE/dP is 32.8 meV per GPa.", "The least direct gap changes by +47 meV when squeezed and by −49 meV when stretched, so its dE/d ln V is −2.40 eV and its dE/dP is 25.6 meV per GPa."]}, "run_times": {"this_property": ["r²SCAN relaxation in a fixed cell, 7 runs (24 atoms, 126 k-points): from 16 s (2 steps) to 82 s (4 steps) on 16 vCPUs, summing to 5.8 min.", "r²SCAN single point with band energies, 3 runs (24 atoms): from 9 s (36 k-points, bands at 53 k-points) to 19 s (24 k-points, bands at 57 k-points) on 16 vCPUs, summing to 39 s.", "Together these used 1.7 vCPU-hours."]}}